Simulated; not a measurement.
{"formula": "CoSbS", "space_group": "Pca2_1", "property": "refractive index and optical absorption", "method": {"name": "r²SCAN by independent particles, moved to HSE06's gap, without excitons, local fields, phonons or spin–orbit coupling", "program": "dft", "known_error": "In our tests on 54 crystals with direct gaps over 1.2 eV, it missed the refractive index measured below the gap by 3% on average, while Abbe numbers were about a quarter too high, and absorption near the edge was often only half the measured."}, "notes": ["If p, d or f levels of Sb form a band edge, spin–orbit coupling mixes them, which can brighten a weak or forbidden transition, though not one that parity forbids, and can shrink the spread between polarisations.", "The onsets share the error of HSE06's gap. In our tests on eight compounds of Cr, Fe, Co or Ni without moments, HSE06's gap was always wider than the measured one, by 0.5 to 2.3 eV, about as much as it lay above plain r²SCAN's.", "Coordinates of k are in the reciprocal axes of the conventional cell."], "caution": "Some of these results are doubtful; see the notes after them.", "structure": {"cell": {"a": 5.845, "b": 5.831, "c": 5.847}, "sites": [["Co", "4a", 0.0148, 0.2261, 0], ["Sb", "4a", 0.1222, 0.6323, 0.1186], ["S", "4a", 0.1236, 0.1214, 0.3722]], "relaxed_in": "r²SCAN", "starting_structure": "a calculated one from the Alexandria database"}, "values": {"refractive_index_at_long_wavelengths": 4.13, "electronic_permittivity": 17.0, "refractive_index_at_589_nm": 5.53, "refractive_index_at_589_nm_by_polarisation": {"along a": 5.46, "along b": 5.83, "along c": 5.31}, "birefringence_at_long_wavelengths": 0.096, "birefringence_at_589_nm": 0.52, "abbe_number": null, "onset_of_direct_absorption_at_1_per_μm_eV": 1.57, "onset_above_band_gap_eV": 0.24, "onset_of_direct_absorption_at_10_per_μm_eV": 1.95, "direct_absorption_at_589_nm_per_μm": 20, "efficiency_of_an_ideal_solar_cell_0.5_μm_thick_by_direct_absorption_percent": 25.2}, "ground_state": {"method": "r²SCAN", "program": "dft", "energy_above_hull_meV_per_atom": 29, "magnetic_order": "none"}, "notes_on_the_results": {"notes": ["Every transition is moved up by 0.67 eV, which makes the least direct gap 1.52 eV, as in HSE06. The band gap in HSE06 is 1.32 eV, and without phonons nothing is absorbed between the two.", "The transition across r²SCAN's least direct gap, at a point near k = (0.02, 0.22, 0.03), is weak: its Kane energy 2|p|²/m is 0.06 eV, as a mean over polarisations (0.08 along a, 0.01 along b and 0.10 along c). The first transition at that point whose mean Kane energy is 1 eV or more lies 1.59 eV higher.", "Some polarisation reaches 1 per μm at 1.54 eV, and at 1.63 eV all of them do, a spread of 0.09 eV. By axis, it is first reached at 1.58 eV along a, 1.63 eV along b and 1.54 eV along c.", "Up to 9 eV, the mean ε₂, smoothed by 0.1 eV, has a peak of 27 at 2.7 eV.", "Light of 589 nm lies above the direct gap, so the index there is the real part of a complex one, which we haven't tested and which can change fast with the wavelength. The mean index rises by 0.4246 from 656 to 486 nm, for an Abbe number of 10.7, which doesn't count, since the crystal absorbs at or near those wavelengths.", "Sunlight (AM1.5G) offers 35.3 mA/cm² above the band gap of 1.32 eV, of which a film 500 nm thick on a mirror, with no reflection at its front, absorbs 26.8 by direct transitions. With only the radiative loss of a perfect absorber with that gap, a film's efficiency would be 25.2%.", "Spin–orbit coupling, which is left out, narrows the least direct gap by 0.09 eV, and may move the onsets by as much.", "If this gap lies between the filled and the empty d levels of Co, HSE06 may overstate it, since in pyrite it sets such levels over 1 eV farther apart than GW does (Zhang and Jiang, 2021, Front. Chem. 9, 747972). The onsets would then be too high, and the index too low.", "The remaining notes are on the crystal's structure and ground state.", "The crystal lies 29 meV per atom above another structure of this formula, a measured one (COD 9004094) in space group Pbca.", "Without spin–orbit coupling, a narrow gap in r²SCAN of a compound of Sb, Te, Hg or Tl can be too wide as well as too narrow."]}, "run_times": {"this_property": ["HSE06 single point with band energies (12 atoms, 5×5×5 k-mesh, bands at 15 k-points): 38 s on 16 vCPUs (AMD EPYC).", "r²SCAN single point with independent-particle optics (12 atoms, 150 k-points, 75-point k-mesh for the optics, 137 bands, k·p interpolation between the k-points): 2.6 min on 4 vCPUs (Intel Xeon).", "r²SCAN single point with independent-particle optics (12 atoms, 150 k-points, 1 k-point for the optics, 37 empty bands): 27 s on 4 vCPUs (AMD EPYC).", "Together these used 23 vCPU-minutes."]}}